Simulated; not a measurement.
{"formula": "BiSe2", "space_group": "C2/m", "property": "phonon spectrum", "method": {"name": "harmonic phonons by finite displacements in r²SCAN+rVV10", "program": "Our DFT code for the forces and phonopy 4.13 for the interpolation, with our own scripts for the force constants and sums", "known_error": "In our tests of r²SCAN, 11 of 136 crystals with a measured structure had an imaginary mode, and in 7 crystals whose lowest mode was at 20i to 73i cm⁻¹, VASP's lay within 9 cm⁻¹ of it."}, "notes": ["The force constants are from frozen waves at 6 distinct wavevectors, on a superlattice that is at least 8 Å across. 2 further waves were calculated apart, and the interpolation doesn't use them.", "The LO–TO splitting is from Born charges and ε∞ found by perturbation theory in our DFT code with r²SCAN.", "The dispersion's lines are in the reciprocal axes of the conventional cell, and run from Γ up to the wave that doubles the primitive cell. A point with * is interpolated, which is least sure for the lowest branches, and can make a real mode imaginary. At ζ = 0 the longitudinal modes have their shift for that direction. On a superlattice under 10 Å across, a low mode with * can be off by half or more, as one was in our test of HfVGe. Here the interpolation may well make the lowest modes too soft.", "A negative frequency is an imaginary one.", "Wavevectors q are in the reciprocal axes of the conventional cell.", "The vibrations are calculated without spin–orbit coupling, which can shift them with such heavy atoms.", "The remaining notes are on the crystal's structure and ground state.", "A crystal with this formula and space group has been made, but this one began from another, predicted structure, and needn't have the same arrangement of atoms.", "The ground state's two gaps alone don't show whether spin–orbit coupling has inverted the bands.", "Without spin–orbit coupling, the gap in r²SCAN+rVV10 of a compound of Pb, Bi or Po can be far wider than the real one, as it is in PbTe and Bi₂Te₃.", "With spin–orbit coupling a gap in r²SCAN+rVV10 is usually too narrow, unless the bands are inverted, so it needn't be nearer the real one than the gap without."], "caution": "Some of these results are doubtful; see the notes after them.", "values": {"has_imaginary_modes": null, "highest_frequency_cm-1": 284, "optical_frequencies_at_gamma_cm-1": [34, 38, 61, 89, 94, 96, 112, 120, 124, 124, 129, 133, 143, 151, 284], "frequencies_at_zone_boundary_cm-1": {"q = (1, 0, 0)": [15, 28, 41, 43, 73, 85, 91, 101, 102, 112, 116, 120, 121, 128, 135, 148, 169, 274], "q = (0, 0, 1/2)": [20, 28, 29, 35, 64, 66, 87, 89, 112, 122, 122, 124, 125, 137, 141, 150, 152, 283], "q = (1/2, 1/2, 1/2)": [22, 32, 34, 40, 54, 82, 91, 92, 100, 107, 116, 117, 123, 132, 138, 144, 150, 278], "q = (1/2, 1/2, 0)": [26, 35, 43, 48, 70, 78, 86, 94, 101, 108, 114, 123, 124, 131, 136, 146, 148, 278], "q = (1, 0, 1/2)": [31, 32, 32, 50, 64, 91, 93, 94, 105, 113, 121, 122, 124, 129, 141, 154, 162, 273]}, "dispersion_cm-1": {"(ζ, 0, 0)": {"ζ = 0": [0, 0, 0, 34, 38, 62, 93, 94, 96, 112, 120, 124, 125, 133, 137, 151, 165, 284], "ζ = 1/4*": [-12, 9, 28, 37, 45, 66, 88, 96, 100, 111, 117, 124, 125, 129, 140, 151, 165, 283], "ζ = 1/2*": [-15, 17, 41, 47, 58, 73, 88, 96, 107, 108, 113, 121, 124, 127, 141, 150, 167, 279], "ζ = 3/4*": [6, 24, 42, 47, 68, 81, 93, 97, 103, 111, 114, 121, 122, 127, 138, 149, 168, 275], "ζ = 1": [15, 28, 41, 43, 73, 85, 91, 101, 102, 112, 116, 120, 121, 128, 135, 148, 169, 274]}, "(0, ζ, 0)": {"ζ = 0": [0, 0, 0, 34, 38, 61, 89, 94, 108, 112, 120, 125, 129, 133, 143, 151, 160, 284], "ζ = 1/4*": [-14, 28, 35, 60, 61, 81, 83, 90, 101, 106, 119, 122, 125, 136, 139, 143, 154, 282], "ζ = 1/2*": [30, 32, 41, 58, 69, 81, 90, 92, 96, 105, 120, 120, 129, 134, 140, 140, 142, 278], "ζ = 3/4*": [27, 32, 57, 61, 69, 75, 90, 98, 106, 114, 117, 122, 123, 127, 136, 138, 155, 275], "ζ = 1": [15, 28, 41, 43, 73, 85, 91, 101, 102, 112, 116, 120, 121, 128, 135, 148, 169, 274]}, "(0, 0, ζ)": {"ζ = 0": [0, 0, 0, 34, 38, 89, 94, 96, 112, 120, 124, 125, 129, 133, 141, 150, 151, 284], "ζ = 1/8*": [6, 9, 18, 34, 38, 89, 93, 94, 112, 121, 122, 124, 129, 134, 141, 150, 151, 284], "ζ = 1/4*": [11, 18, 33, 33, 40, 85, 90, 91, 112, 120, 121, 124, 128, 136, 142, 150, 151, 284], "ζ = 3/8*": [17, 25, 30, 36, 52, 77, 88, 89, 112, 120, 122, 124, 127, 137, 141, 150, 151, 283], "ζ = 1/2": [20, 28, 29, 35, 64, 66, 87, 89, 112, 122, 122, 124, 125, 137, 141, 150, 152, 283]}}, "density_of_states": {"bin_width_cm-1": 20, "percent_of_modes": [3, 10, 8, 9, 15, 17, 19, 11, 1, 0, 0, 0, 0, 4, 1], "percent_imaginary": 0.6}, "mean_frequency_cm-1": null, "zero_point_energy_meV_per_atom": null, "vibrational_entropy_J_per_K_mol_atoms": null, "isochoric_heat_capacity_J_per_K_mol_atoms": null}, "structure": {"cell": {"a": 9.819, "b": 4.335, "c": 8.095, "beta": 94.78}, "sites": [["Bi", "4i", 0.1917, 0, 0.2197], ["Se", "4i", 0.1305, 0, 0.8544], ["Se", "4i", 0.3869, 0, 0.5338]], "relaxed_in": "r²SCAN+rVV10", "starting_structure": "a calculated one from the Alexandria database"}, "ground_state": {"method": "r²SCAN+rVV10", "program": "our DFT code", "energy_above_hull_meV_per_atom": 76, "magnetic_order": "none"}, "notes_on_the_results": {"notes": ["It isn't settled whether any mode is imaginary. Although no mode is imaginary at the wavevectors that were calculated, the interpolation makes 0.6% of the modes between them imaginary, down to 17i cm⁻¹. Calculated directly at q = (2/5, 0, −1/5), where it gave 17i, the lowest mode is 12 cm⁻¹. At its other dips, calculated directly, the lowest mode is 19 cm⁻¹ at q = (1/4, 1/4, 0) and 25 cm⁻¹ at q = (1/6, 1/2, 1/3).", "The optical frequencies at Γ are without the shift of the longitudinal modes, which takes none above the highest.", "The zone's boundary is listed only where a wave doubles the cell. The softest mode there has 64% of its kinetic energy on Bi and 36% on Se, and moves the atoms mostly along b. Bi moves furthest.", "The sums over the modes don't count as values, since they need every mode to be real, which is in doubt. With every imaginary mode, which is 0.6% of all, taken as a real one of the same size, the sums over the zone give a mean frequency of 105 cm⁻¹, a zero-point energy of 19.5 meV per atom, and at 298 K an entropy of 46.7 and a heat capacity of 24.3 J/(K·mol of atoms). The lowest gap in the spectrum runs from 169 to 273 cm⁻¹.", "The remaining notes are on the crystal's structure and ground state.", "Another structure of this formula, one from the Materials Project in space group C2/m too but with its atoms arranged differently, lies 61 meV per atom below the crystal."]}, "run_times": {"this_property": ["Our DFT code, r²SCAN+rVV10 single point, 2 runs (6 atoms): 27 s (384 k-points) and 28 s (360 k-points) on 4 vCPUs.", "Our DFT code, r²SCAN+rVV10 single point, 74 runs: from 9 s (6 atoms, 400 k-points) to 3.6 min (30 atoms, 80 k-points) on 16 vCPUs (AMD EPYC), summing to 66 min.", "Our DFT code, r²SCAN DFPT permittivity and Born charges with their ground state (6 atoms, 240 k-points, further k-points of its own for the field's response): 63 s on 16 vCPUs (AMD EPYC).", "phonopy, phonon spectrum and thermal properties from given force constants (6 atoms): 2 s on 4 vCPUs (AMD EPYC).", "phonopy, phonon density of states from given force constants (6 atoms): 2 s on 4 vCPUs (AMD EPYC).", "phonopy, phonon dispersion from given force constants (6 atoms): 2 s on 4 vCPUs (AMD EPYC).", "Together these used 18 vCPU-hours."]}}